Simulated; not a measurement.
{"formula": "Ca6AuN3", "space_group": "P2_1/m", "property": "Mössbauer parameters", "of": {"nucleus": "197Au"}, "method": {"name": "r²SCAN", "program": "dft", "known_error": "Those of linear gold(I) were 11 to 38% too small, and those of square-planar gold(III) up to 1.9 mm/s off, most of all where the measured one is near zero."}, "notes": ["Spin–orbit coupling is left out, which can move the gradients at and beside Au. In our tests it moved some heavy elements' by next to nothing, and Bi's in Bi₂Se₃ by over half.", "The line was fitted to shifts from −1.47 to +2.45 mm/s, so one outside that range may be further off."], "values": {"sites": {"Au": {"isomer_shift_mm_per_s": null, "quadrupole_splitting_mm_per_s": 1.29, "Vzz_1e21_V_per_m2": 11.7, "asymmetry": 0.49, "Vzz_axis": "along c"}}}, "structure": {"cell": {"a": 9.911, "b": 3.612, "c": 11.884, "beta": 103.09}, "sites": [["Ca", "2e", 0.0226, 0.25, 0.1112], ["Ca", "2e", 0.1578, 0.25, 0.7517], ["Ca", "2e", 0.2764, 0.25, 0.3275], ["Ca", "2e", 0.4338, 0.25, 0.5925], ["Ca", "2e", 0.6936, 0.25, 0.9859], ["Ca", "2e", 0.8885, 0.25, 0.5318], ["Au", "2e", 0.5428, 0.25, 0.1925], ["N", "2e", 0.1328, 0.25, 0.9453], ["N", "2e", 0.6562, 0.25, 0.5448], ["N", "2e", 1.0031, 0.25, 0.3493]], "relaxed_in": "r²SCAN", "starting_structure": "a calculated one from the Alexandria database"}, "ground_state": {"method": "r²SCAN", "program": "dft", "energy_above_hull_meV_per_atom": 94, "magnetic_order": "none"}, "notes_on_the_results": {"notes": ["The parameters are for atoms at rest. Velocities are for the γ ray of 77.3 keV. The splitting has the sign of eQVzz, for the ground level's tabulated quadrupole moment Q of +547 mb (Stone, IAEA, INDC(NDS)-0833, 2021).", "At Au the isomer shift comes out as +6.34 mm/s.", "By Löwdin's projections in the DFT code, Au's d orbitals hold 9.75 electrons, and dxy + dx²−y² − (dxz + dyz)/2 − dz² is +0.02, with z along the axis of Vzz. These counts move charge from anions to cations, so they compare only between sites with like neighbours, and to about 0.03 electron. A positive imbalance makes Vzz more positive, but uneven p orbitals, which aren't counted, often outweigh it.", "The isomer shift is against a source in Pt, from the density at the nucleus by a straight line that is fitted to the measured shifts of 12 sites. It misses those by nearly a fifth of their range, so the shift isn't given as a value."]}, "run_times": {"this_property": ["r²SCAN single point with electric field gradients (20 atoms, 480 k-points): 77 s on 16 vCPUs (Intel Xeon).", "r²SCAN single point with electric field gradients on a coarser k-mesh as a check (20 atoms, 210 k-points): 2.1 min on 4 vCPUs (Intel Xeon).", "r²SCAN single point (20 atoms, 210 k-points): 21 s on 16 vCPUs (AMD EPYC).", "Together these used 35 vCPU-minutes."]}}